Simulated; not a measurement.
{"formula": "SrAgSnTe3", "space_group": "P2_1/m", "property": "band gap", "method": {"name": "HSE06, without phonons or spin–orbit coupling, but for the values that name the coupling", "program": "dft", "known_error": "In our tests HSE06 closed several narrow gaps, of up to 0.3 eV, and an optical one of 0.75 eV. A zero can also be false where the real crystal has a lower symmetry."}, "notes": ["The calculation keeps the crystal's symmetry, so it could miss a gap that needs orbitals or charges to order, or atoms to pair."], "structure": {"cell": {"a": 8.966, "b": 4.455, "c": 9.561, "beta": 103.2}, "sites": [["Ag", "2e", 0.07, 0.25, 0.0778], ["Sr", "2e", 0.1774, 0.25, 0.7498], ["Sn", "2e", 0.6617, 0.25, 0.6435], ["Te", "2e", 0.1091, 0.25, 0.3816], ["Te", "2e", 0.5681, 0.25, 0.321], ["Te", "2e", 0.7422, 0.25, 0.9707]], "relaxed_in": "r²SCAN+rVV10", "starting_structure": "a calculated one from the Alexandria database"}, "values": {"band_gap_eV": 0.0, "band_gap_with_spin_orbit_eV": 0.0}, "ground_state": {"method": "r²SCAN+rVV10", "program": "dft", "energy_above_hull_meV_per_atom": 85, "band_gap_eV": 0.0, "band_gap_with_spin_orbit_eV": 0.0, "magnetic_order": "none"}, "notes_on_the_results": {"notes": ["When HSE06 is made self-consistent with spin–orbit coupling, there is still no gap."]}, "run_times": {"this_property": ["HSE06 single point with band energies (12 atoms, 48 k-points, bands at 9 k-points): 73 s on 16 vCPUs (Intel Xeon).", "HSE06 single point (12 atoms, 48 k-points): 24 s on 16 vCPUs (AMD EPYC).", "r²SCAN+SOC single point with band energies (12 atoms, 72 k-points, with a search for the band edges over many further k-points): 52 s on 16 vCPUs (Intel Xeon).", "HSE06+SOC single point with band energies (12 atoms, 48 k-points, bands at 1 k-point): 4.2 min on 16 vCPUs (Intel Xeon).", "r²SCAN single point (12 atoms, 30 k-points): 13 s on 4 vCPUs (Intel Xeon).", "r²SCAN single point (12 atoms, 252 k-points): 23 s on 16 vCPUs (Intel Xeon).", "r²SCAN single point with band energies (12 atoms, 140 k-points, bands at 184 k-points): 50 s on 16 vCPUs (Intel Xeon).", "Together these used 2.1 vCPU-hours."]}}